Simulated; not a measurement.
{"formula": "SiAs4Se8", "space_group": "F-43m", "property": "Seebeck coefficient against doping and temperature", "of": {"carriers": "holes"}, "method": {"name": "Boltzmann equation at a constant relaxation time, on HSE06's bands with spin–orbit coupling, as our own script fitted them to its levels and r²SCAN's", "program": "The DFT code and BoltzTraP2 26.3.1", "known_error": "In our tests on 16 doped crystals with gaps under 1 eV in r²SCAN, it missed 66 measured coefficients by 20 μV/K in the median, and nine in ten by under 70."}, "notes": ["BoltzTraP2 interpolated the bands from 101 k-points that symmetry leaves distinct, and misses further points near the edges by about 1 meV.", "Each mass is that of one parabolic band with as many holes and the same conductivity or Seebeck coefficient. Those are of the holes alone, and count the undoped crystal's own among them.", "While one sign of carrier conducts, the coefficient depends on how the relaxation time changes with energy, and not on its length. The second set of values has scattering in proportion to the density of states, which in doped crystals missed measurements by more, nearly always falling short, and sometimes had the wrong sign.", "The highest power factor is sought among the dopings of 10¹⁷ to 10²¹ per cm³ that give the coefficient the carriers' own sign, and leave the Fermi level within 0.5 eV of the gap.", "Doping only moves the Fermi level in the static crystal's bands, which is crude at 10²¹ per cm³. Phonon drag and polarons are left out, and whether the crystal can be so doped or so heated isn't calculated."], "caution": "Some of these results are doubtful; see the notes after them.", "structure": {"cell": {"a": 10.911}, "sites": [["Si", "4a", 0, 0, 0], ["As", "16e", 0.3853, 0.3853, 0.3853], ["Se", "16e", 0.1207, 0.1207, 0.1207], ["Se", "16e", 0.6193, 0.6193, 0.6193]], "relaxed_in": "r²SCAN+rVV10", "starting_structure": "a calculated one from the Open Quantum Materials Database"}, "values": {"net_doping_per_cm3": [1e+18, 1e+19, 1e+20, 1e+21], "seebeck_coefficient_microvolt_per_K": {"300 K": [561, 365, 189, 56], "600 K": [666, 468, 275, 100], "900 K": [516, 512, 318, 130]}, "seebeck_coefficient_with_scattering_by_density_of_states_microvolt_per_K": {"300 K": [478, 283, 116, 33], "600 K": [591, 395, 208, 64], "900 K": [26, 443, 262, 93]}, "conductivity_over_relaxation_time_1e18_per_ohm_m_s": {"300 K": [0.052, 0.52, 5.2, 47], "600 K": [0.049, 0.49, 4.8, 43], "900 K": [0.054, 0.44, 4.4, 39]}, "undoped_seebeck_coefficient_microvolt_per_K": {"600 K": -347, "900 K": -237}, "undoped_seebeck_coefficient_with_scattering_by_density_of_states_microvolt_per_K": {"600 K": -763, "900 K": -525}, "undoped_conductivity_over_relaxation_time_1e18_per_ohm_m_s": {"600 K": 0.0009, "900 K": 0.039}, "undoped_carriers_of_each_sign_per_cm3": {"600 K": 5400000000000000.0, "900 K": 2.6e+17}, "fermi_level_below_the_valence_band_top_eV": {"300 K": [-0.1, -0.04, 0.04, 0.18], "600 K": [-0.26, -0.14, -0.01, 0.17], "900 K": [-0.45, -0.27, -0.09, 0.14]}, "conductivity_mass_in_electron_masses": {"300 K": [0.54, 0.54, 0.55, 0.6], "600 K": [0.58, 0.58, 0.58, 0.66], "900 K": [0.64, 0.64, 0.65, 0.73]}, "seebeck_mass_in_electron_masses": {"300 K": [1.7, 1.7, 1.9, 1.9], "600 K": [1.9, 1.9, 1.9, 1.8], "900 K": [1.8, 1.8, 1.8, 1.7]}, "highest_power_factor_over_relaxation_time_1e10_W_per_m_K2_s": {"300 K": 23, "600 K": 52, "900 K": 71}, "doping_at_that_power_factor_per_cm3": {"300 K": 3e+20, "600 K": 4e+20, "900 K": 6e+20}, "seebeck_coefficient_at_that_power_factor_microvolt_per_K": {"300 K": 116, "600 K": 158, "900 K": 172}, "gap_of_these_bands_eV": 0.98}, "ground_state": {"method": "r²SCAN+rVV10", "program": "dft", "energy_above_hull_meV_per_atom": 49, "magnetic_order": "none"}, "notes_on_the_results": {"notes": ["The bands are r²SCAN's, corrected by a fit to HSE06's own levels at 33 k-points. Near the edges the fit misses a point that is left out of it by about 2 meV, on average.", "The bands have a gap of 0.98 eV, against a gap of 0.67 eV in r²SCAN with spin–orbit coupling.", "Within 0.3 eV of their top, the valence bands have maxima at X (3 valleys) and at X (3 valleys, 0.07 eV lower). Valleys with a barrier of under 15 meV between them count as one.", "The undoped crystal's own electrons and holes change the coefficient by 10 μV/K or more up to 10¹⁸ per cm³ at 900 K, and the second set's often at heavier doping and lower temperature too. Those values hang on the gap, and on giving electrons and holes the same relaxation time.", "The undoped values hang on the gap, and the coefficient above all on the assumption that electrons and holes have the same relaxation time. At 600 K they hold only for a perfect crystal, since a real one's defects can outnumber so few carriers. At 300 K the gap is too wide for the sums to give them.", "The remaining notes are on the crystal's structure and ground state.", "At its size, the gap in r²SCAN+rVV10 is typically 20 to 40% too narrow, by our tests, and can be under half the real one."]}, "run_times": {"this_property": ["r²SCAN single point, 2 runs (13 atoms): 17 s (5×5×5 k-mesh) and 18 s (3×3×3 k-mesh) on 4 vCPUs (Intel Xeon Platinum 8259CL).", "r²SCAN single point with band energies, 2 runs (13 atoms, 4×4×4 k-mesh): 17 s (bands at 21 k-points) and 30 s (bands at 34 k-points) on 4 vCPUs.", "r²SCAN+SOC single point with band energies, 7 runs (13 atoms, 4×4×4 k-mesh): from 13 s (bands at 3 k-points) to 69 s (bands at 62 k-points) on 16 vCPUs (AMD EPYC), summing to 3.3 min.", "Gaussian-process model of a hybrid's correction to the bands, 3 runs: 1 to 2 s each on 4 vCPUs (AMD EPYC), summing to 4 s.", "HSE06+SOC single point with band energies, 4 runs (13 atoms, 16 k-points, light settings): from 97 s (bands at 6 k-points) to 1.9 min (bands at 9 k-points) on 32 vCPUs (AMD EPYC), summing to 7.0 min.", "BoltzTraP2, band interpolation and Boltzmann transport (13 atoms, 16 bands, 101 irreducible k-points): 6 s on 4 vCPUs (AMD EPYC).", "BoltzTraP2, band interpolation and search for valleys (13 atoms, 16 bands, 101 irreducible k-points): 5 s on 4 vCPUs (AMD EPYC).", "Together these used 4.7 vCPU-hours."]}}